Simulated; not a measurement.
{"formula": "LaPt2Ga5", "space_group": "Immm", "property": "plasma frequency and Fermi velocity", "method": {"name": "r²SCAN", "program": "The DFT code and BoltzTraP2 26.3.1", "known_error": "In our tests on 28 metals, its plasma frequencies missed the measured ones by 13% in the median and were mostly too high, most of all in the magnets Fe and FeSn, at 1.7 and 2.6 times the measured."}, "notes": ["BoltzTraP2 interpolated the bands from 244 irreducible k-points. The sums over the Fermi surface are at 300 K, without spin–orbit coupling. The plasma frequency is Drude's, unscreened. All electrons are taken to have one mean free path λ, which isn't calculated. Correlations that make electrons heavier are left out."], "structure": {"cell": {"a": 4.159, "b": 7.187, "c": 9.969}, "sites": [["La", "2a", 0, 0, 0], ["Pt", "4j", 0.5, 0, 0.2598], ["Ga", "2d", 0.5, 0, 0.5], ["Ga", "8l", 0, 0.1914, 0.3546]], "relaxed_in": "r²SCAN", "starting_structure": "a calculated one, made by putting other elements into a structure from the Materials Project or the Crystallography Open Database and relaxing it with the learned potential PET-OMat"}, "values": {"plasma_frequency_eV": 5.03, "rms_fermi_velocity_1e5_m_per_s": 8.06, "resistivity_times_mean_free_path_1e-16_ohm_m2": 16.6, "lowest_plasma_frequency_eV": 4.12, "highest_plasma_frequency_eV": 5.64, "resistivity_times_mean_free_path_along_best_axis_1e-16_ohm_m2": 14.2, "resistivity_times_mean_free_path_along_worst_axis_1e-16_ohm_m2": 22.8}, "ground_state": {"method": "r²SCAN", "program": "dft", "energy_above_hull_meV_per_atom": 47, "magnetic_order": "none"}, "notes_on_the_results": {"notes": ["The plasma frequency is 5.64 eV along c, 5.20 along a and 4.12 along b, with a root mean square of 5.03. On their own k-mesh, these sums have 0.28 states per eV and atom at the Fermi level.", "The resistivity times λ is 14.2 × 10⁻¹⁶ Ω m² along c, 15.1 along a and 22.8 along b, with a harmonic mean of 16.6."]}, "run_times": {"this_property": ["r²SCAN single point with band energies (8 atoms, 288 k-points, bands at 98 k-points): 17 s on 4 vCPUs (AMD EPYC).", "r²SCAN single point with band energies, 2 runs (8 atoms, 288 k-points): 11 s (bands at 320 k-points) and 12 s (bands at 244 k-points) on 16 vCPUs (AMD EPYC).", "BoltzTraP2, band interpolation and Boltzmann transport, 2 runs (8 atoms, 5 bands): 10 s (98 irreducible k-points) and 12 s (244 irreducible k-points) on 4 vCPUs (AMD EPYC).", "Together these used 8.7 vCPU-minutes."]}}